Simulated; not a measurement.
{"formula": "K2Cr2UTe6", "space_group": "C2/m", "property": "Bader charges", "method": {"name": "r²SCAN+rVV10, with Bader's analysis of the density", "program": "our DFT code", "known_error": "In our tests on over 100 crystals, our DFT code's and VASP's mean charges of an element differed by 0.01 e in the median, and by about 0.3 e at most, in perchlorates, where our DFT code's match a calculation with all the electrons."}, "notes": ["A Bader charge is not an oxidation state: in a salt it's usually smaller, and in an alloy it also counts how the atoms share the space.", "Our own script averages the atoms' charges, and gives any maximum of the density on a bond between two like atoms of a non-metal or metalloid to those atoms.", "The values leave out spin–orbit coupling.", "The remaining notes are on the crystal's structure and ground state.", "A partly filled 5f shell has several states in r²SCAN, and a calculation can end in one that is up to 0.1 eV per atom above the lowest, with another gap and another ranking of the magnetic orders.", "The ground state's moments on uranium are the spins alone, without the orbital moments that spin–orbit coupling brings. The real moments on uranium, and their order, may be quite different, or they may vanish.", "The ground state's two gaps alone don't show whether spin–orbit coupling has inverted the bands.", "r²SCAN+rVV10 can choose the wrong magnetic order, or give one to a crystal that really has none."], "caution": "The crystal's structure or ground state is in some doubt; see the notes after the results.", "structure": {"cell": {"a": 7.033, "b": 12.513, "c": 8.585, "beta": 104.83}, "sites": [["K", "4g", 0, 0.1568, 0], ["Cr", "4h", 0, 0.3337, 0.5], ["U", "2c", 0, 0, 0.5], ["Te", "4i", 0.3046, 0, 0.3044], ["Te", "8j", 0.2391, 0.1809, 0.6938]], "relaxed_in": "r²SCAN+rVV10", "starting_structure": "a calculated one from the Alexandria database"}, "values": {"mean_charges_e": {"K": 0.79, "Cr": 1.04, "U": 1.76, "Te": -0.91}, "mean_basin_volumes_Å3": {"K": 23.2, "Cr": 12.7, "U": 22.5, "Te": 43.9}}, "ground_state": {"method": "r²SCAN+rVV10", "program": "our DFT code", "energy_above_hull_meV_per_atom": 32, "magnetic_order": "ferromagnetic", "kind_of_order_is_decided_in_this_method": false}, "notes_on_the_results": {"notes": ["The basins leave out 2% of the cell, where the density is under 0.001 electrons per bohr³.", "The remaining notes are on the crystal's structure and ground state.", "The magnetic order is undecided, since the lowest states are too close to rank with confidence.", "Calculated moments can open a gap as narrow as this crystal's in one that is really a metal, as r²SCAN's do in TaSe₂, though a real gap may also be wider."]}, "run_times": {"this_property": ["Our DFT code, r²SCAN+rVV10 single point with Bader charges (11 atoms, 144 k-points, spin-polarised): 66 s on 16 vCPUs (Intel Xeon)."]}}